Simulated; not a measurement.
{"formula": "Ag2GeF6", "space_group": "P2_1/c", "property": "electric field gradients and quadrupole couplings", "method": {"name": "r²SCAN", "program": "dft", "known_error": "In our tests on 74 crystals, 83 quadrupole couplings of various elements lay typically 10% from the measured ones, and within 25% four times in five, though small ones can be far off."}, "notes": ["The gradients are for atoms at rest. Vzz is the tensor's principal value of largest size. A coupling is the size of eQVzz/h, for the isotope's tabulated quadrupole moment Q (Stone, IAEA, INDC(NDS)-0833, 2021). A site's number counts its element's sites in the structure's order.", "The remaining notes are on the crystal's structure and ground state.", "The crystal lies 6 meV per atom above another structure of this formula, one from Alexandria in space group P2_1/c too but with its atoms arranged differently.", "r²SCAN puts Cu's and Ag's filled d levels too high, so such a compound's gap is typically 1 to 2 eV too narrow, and can close."], "caution": "Some of these results are doubtful; see the notes after them.", "structure": {"cell": {"a": 5.761, "b": 5.705, "c": 9.54, "beta": 125.2}, "sites": [["Ag", "4e", 0.2754, 0.044, 0.761], ["Ge", "2a", 0, 0, 0], ["F", "4e", 0.1223, 0.0342, 0.2206], ["F", "4e", 0.2257, 0.7463, 0.0575], ["F", "4e", 0.2871, 0.1852, 0.0399]], "relaxed_in": "r²SCAN", "starting_structure": "a calculated one from the Open Quantum Materials Database"}, "values": {"sites": {"Ag": {"Vzz_1e21_V_per_m2": -2.68, "asymmetry": 0.74}, "Ge": {"Vzz_1e21_V_per_m2": -0.41, "asymmetry": 0.85, "Vzz_axis": "towards a neighbouring F", "isotope": "73Ge", "quadrupole_coupling_size_MHz": 1.94, "highest_NQR_line_MHz": 0.304}, "F1": {"Vzz_1e21_V_per_m2": 11.7, "asymmetry": 0.28}, "F2": {"Vzz_1e21_V_per_m2": 12.3, "asymmetry": 0.14}, "F3": {"Vzz_1e21_V_per_m2": 11.4, "asymmetry": 0.11}}}, "ground_state": {"method": "r²SCAN", "program": "dft", "energy_above_hull_meV_per_atom": 6, "magnetic_order": "none"}, "notes_on_the_results": {"notes": ["By Löwdin's projections, Ge's p orbital along the axis of Vzz holds 0.47 electrons, and the two across it 0.47 each on average. These counts move charge from anions to cations, so they compare only between sites with like neighbours, and to about 0.03 electron. In our tests an imbalance of under 0.2 electron followed the gradient poorly.", "Where the asymmetry is near 1, Vzz's sign and axis say little."]}, "run_times": {"this_property": ["r²SCAN single point with electric field gradients (18 atoms, 150 k-points): 8 s on 16 vCPUs (AMD EPYC).", "r²SCAN single point (18 atoms, 150 k-points): 10 s on 16 vCPUs (AMD EPYC).", "Together these used 4.8 vCPU-minutes."]}}